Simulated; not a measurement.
{"formula": "HfS2", "space_group": "P-3m1", "property": "self-trapping of a carrier as a small polaron", "of": {"carrier": "hole"}, "method": {"name": "r²SCAN+rVV10 supercell at one k-point, searched from several distortions in PBEsol, with the carrier's self-interaction avoided by taking its energy from an orbital of the distorted, neutral cell and its forces from a run with a twentieth of it", "program": "VASP 6.6.1, with our DFT code for the permittivities", "known_error": "In 34 cases in oxides and halides, of which only three were free holes, it agreed with measurement on whether a carrier traps itself."}, "notes": ["A starting distortion around a single atom was calculated for S, and for no other element.", "The values leave out spin–orbit coupling.", "The remaining notes are on the crystal's structure and ground state.", "The gap in r²SCAN+rVV10 is typically 20 to 30% too narrow, by our tests."], "caution": "The crystal's structure or ground state is in some doubt; see the notes after the results.", "structure": {"cell": {"a": 3.63, "c": 5.88}, "sites": [["Hf", "1a", 0, 0, 0], ["S", "2d", "1/3", "2/3", 0.2445]], "relaxed_in": "r²SCAN+rVV10", "starting_structure": "a calculated one from the Materials Project"}, "values": {"trapping_energy_eV": 0.0}, "ground_state": {"method": "r²SCAN+rVV10", "program": "our DFT code", "energy_above_hull_meV_per_atom": 0, "magnetic_order": "none"}, "notes_on_the_results": {"notes": ["The supercell has 54 atoms, and its images lie 10.9 Å apart. In that cell, at one mean-value k-point, away from Γ, VASP relaxed three starting distortions with PBEsol, in which none bound the hole, and then the likeliest of them with r²SCAN+rVV10. In r²SCAN+rVV10, at that k-point, the undistorted cell's highest filled orbital is 95% on S and 5% on Hf, counting only what lies within spheres about the atoms.", "No self-trapped hole was found. From the likeliest starting structure it spread too far to count as localised in both functionals, even when the forces that it exerts on the atoms were artificially increased. So the trapping energy is given as 0. A large polaron, wider than the cell, isn't ruled out.", "The remaining notes are on the crystal's structure and ground state.", "Only estimates put some other structures of this formula higher, so one may still be lower. They rest on stored DFT results in our DFT code's r²SCAN, shifted by a fit to the scale of our DFT code's r²SCAN+rVV10. Only the shift depends on structures that a learned potential relaxed."]}, "run_times": {"this_property": ["Our DFT code, r²SCAN single point, 2 runs (3 atoms): 3 s (196 k-points) and 5 s (700 k-points) on 4 vCPUs (AMD EPYC).", "Our DFT code, r²SCAN single point with band energies, 2 runs (3 atoms, 196 k-points): 5 s (bands at 61 k-points) and 6 s (bands at 119 k-points) on 4 vCPUs (AMD EPYC).", "Our DFT code, r²SCAN DFPT Γ-point phonons, permittivity and Born charges with their ground state (3 atoms, 288 k-points, 288-point k-mesh for the density and further k-points of its own for the field's response): 22 s on 4 vCPUs (AMD EPYC).", "pydefect, finite-size charge corrections, 3 runs: 3 s each on 4 vCPUs (AMD EPYC), summing to 9 s."]}}